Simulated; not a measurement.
{"formula": "Sr3PtSn2", "space_group": "Pnma", "property": "Bader charges", "method": {"name": "r²SCAN, with Bader's analysis of the density", "program": "our DFT code", "known_error": "In our tests on over 100 crystals, our DFT code's and VASP's mean charges of an element differed by 0.01 e in the median, and by about 0.3 e at most, in perchlorates, where our DFT code's match a calculation with all the electrons."}, "notes": ["Sites are numbered by element in the order of the structure's list, and are given only where an element's atoms differ by 0.05 e or more.", "A Bader charge is not an oxidation state: in a salt it's usually smaller, and in an alloy it also counts how the atoms share the space.", "Our own script averages the atoms' charges, and gives any maximum of the density on a bond between two like atoms of a non-metal or metalloid to those atoms.", "Electrons between the atoms, as in an electride, count as an atom's unless the density has a maximum there.", "The values leave out spin–orbit coupling."], "values": {"mean_charges_e": {"Sr": 1.34, "Pt": -1.54, "Sn": -1.25}, "charges_of_unlike_sites_e": {"Sn1": -1.51, "Sn2": -0.98}, "mean_basin_volumes_Å3": {"Sr": 22.7, "Pt": 33.8, "Sn": 47.9}}, "structure": {"cell": {"a": 13.022, "b": 4.714, "c": 12.882}, "sites": [["Sr", "4c", 0.0613, 0.25, 0.1194], ["Sr", "4c", 0.2155, 0.25, 0.7979], ["Sr", "4c", 0.3905, 0.25, 0.0504], ["Pt", "4c", 0.1223, 0.25, 0.3643], ["Sn", "4c", 0.2919, 0.25, 0.4893], ["Sn", "4c", 0.4701, 0.25, 0.8037]], "relaxed_in": "r²SCAN", "starting_structure": "a calculated one from the Alexandria database"}, "ground_state": {"method": "r²SCAN", "program": "our DFT code", "energy_above_hull_meV_per_atom": 60, "magnetic_order": "none"}, "run_times": {"this_property": ["Our DFT code, r²SCAN single point with Bader charges (24 atoms, 126 k-points): 48 s on 16 vCPUs (Intel Xeon)."]}}